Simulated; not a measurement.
{"pair": "C–Au", "atomic_numbers": [6, 79], "series": ["Short-range repulsion between C and another atom", "Short-range repulsion between Au and another atom"], "about": "The energy of two neutral atoms as they're pushed together, over that of the separate atoms in the same method. It sets how an ion scatters and slows in plasma etching, sputtering and implantation. Each value is that of the lowest electronic state found with the nuclei at rest. A real collision can be too fast to stay in that state, and can eject electrons, and in a solid the neighbours change the last few eV.", "method": "All-electron calculations in PySCF, spin-unrestricted, with scalar relativity (spin-free X2C), Gaussian nuclei, density fitting and no spin–orbit coupling. The basis is Dyall's uncontracted all-electron triple-zeta one, to which we added even-tempered diffuse functions, and d and f functions in its gaps. It has no counterpoise correction. Of the functionals, r²SCAN is the main one, and only ωB97M-V has a term for dispersion.", "search": "At each distance r²SCAN searched the spins and the numbers of filled σ, π, δ and φ orbitals, in the like double-zeta basis, with real orbitals and the symmetry C2v. It moved one electron at a time, tried the neighbouring distances' configurations and orbitals, and tried opposite spins on the two atoms. The other methods ranked up to twelve of its configurations within 2 eV of its lowest, in that basis. Its own lowest few and each of theirs were then run in the triple-zeta basis, where each method gives its lowest. They all start from r²SCAN's orbitals, so they can miss a state that it puts higher or lacks, as where Hartree–Fock would part the two spins further, or slide into another of the same symmetry. No solution's stability was tested, so one may be a saddle point, and too high. For each free atom, up to eight within 2 eV were run in every method. A d-block atom was also run from every high-spin filling of its s and d orbitals, and of their hybrids. Under about 100 eV, Hartree–Fock then made a like search of its own for the pair, and gives the lower of its two results. MP2 and CCSD(T) weren't run on that search's states.", "correlated_methods": "CCSD(T) is unrestricted MP2 in the triple-zeta basis, plus the difference between CCSD(T) and MP2 in the double-zeta one, without its highest empty orbitals. For the pair it's the lowest over the configurations that are lowest in r²SCAN, ωB97M-V or MP2. A run with an amplitude over 0.6 has broken down, and isn't counted, for the pair or for an atom. CCSD(T) also needs the same Hartree–Fock determinant in both bases. So under 100 eV it isn't given where a jump in the difference between their MP2 correlation energies suggests otherwise, as at about 0.2% of points. MP2 and CCSD(T) correlate the outer 15 of the 85 electrons, and are given only at distances where a gap still lies between those and the rest. In MP2 tests of four heavy pairs that freeze shallow shells, that raised the repulsion by up to 4% at 20 to 110 eV, and by up to 16% at a few eV.", "formulas": "ZBL, Kr–C and Molière aren't calculations of this pair. They're the general screened Coulomb formulas that simulators of sputtering and implantation use, with the last two on Firsov's screening length, as in SDTrimSP's manual (Mutzke et al., report IPP 2019-02).", "numerical_checks": "A sample of 89 pairs was searched again, about twice as widely. Atoms with open d shells are the hardest to search, and there is one such atom in 39 of those pairs, and two in 14. Of the sample's 1845 distances, the second search was over 0.05 eV lower at 5 (at worst by 0.08 eV, for Mg–La at 2.2 Å, or 4% of its energy of 2.11 eV), and the first at 4 (at worst by 0.12 eV, for Br–Zr at 2 Å, or 7.1% of its energy of -1.67 eV). At 24 test geometries of 12 pairs, a much finer grid, exact integrals on the same density, and dropping fewer nearly dependent functions each moved r²SCAN's repulsion by at most 0.004 eV, and at most 0.7%.", "lab_check": "This sort of pair hasn't been checked against measurements, which we have only for pairs of noble gases. Pairs of noble gases missed our check against 26 curves of 14 pairs, which were fitted to the scattering of fast beams between 1954 and 1974, and mostly come from one review (Leonas, Sov. Phys. Usp. 15, 266 (1973)). At the middles of those curves, from 0.4 to 78 eV, r²SCAN's closest approach is off by a mean 5.4% (the mark was 5%, the signed mean is +3.7% and the worst 13%), CCSD(T)'s by 5.4% and the ZBL formula's by 9.7%. In its changes between pairs, of a mean 0.61 Å, r²SCAN is off by 21% (the mark was a third), with the right sign in 219 of the 222 over 0.1 Å.", "free_atoms_in_r²SCAN": {"C": {"spin": 2, "highest_filled_level_eV": -6.57}, "Au": {"spin": 1, "highest_filled_level_eV": -6.33}}, "energies_eV": [{"distance_Å": 0.2, "r²SCAN": 7471.1, "LDA": 7465.4, "PBE0": 7469.9, "ωB97M-V": 7470.8, "Hartree–Fock": 7468.5, "MP2": 7467.9, "CCSD(T)": 7468.2, "ZBL": 8455.5, "Kr–C": 7864.9, "Molière": 7673.2}, {"distance_Å": 0.25, "r²SCAN": 4609.4, "LDA": 4603.3, "PBE0": 4608.9, "ωB97M-V": 4610.2, "Hartree–Fock": 4610.0, "MP2": 4609.5, "CCSD(T)": 4609.8, "ZBL": 5213.8, "Kr–C": 4846.4, "Molière": 4852.8}, {"distance_Å": 0.3, "r²SCAN": 3019.1, "LDA": 3013.1, "PBE0": 3019.1, "ωB97M-V": 3020.3, "Hartree–Fock": 3022.2, "MP2": 3021.8, "CCSD(T)": 3022.1, "ZBL": 3402.8, "Kr–C": 3161.5, "Molière": 3279.1}, {"distance_Å": 0.35, "r²SCAN": 2037.4, "LDA": 2032.4, "PBE0": 2037.5, "ωB97M-V": 2038.2, "Hartree–Fock": 2039.9, "MP2": 2039.4, "CCSD(T)": 2039.7, "ZBL": 2316.4, "Kr–C": 2147.7, "Molière": 2318.7}, {"distance_Å": 0.4, "r²SCAN": 1416.8, "LDA": 1412.4, "PBE0": 1416.9, "ωB97M-V": 1417.4, "Hartree–Fock": 1418.7, "MP2": 1418.3, "CCSD(T)": 1418.5, "ZBL": 1629.7, "Kr–C": 1505.0, "Molière": 1692.9}, {"distance_Å": 0.45, "r²SCAN": 1015.7, "LDA": 1011.6, "PBE0": 1015.8, "ωB97M-V": 1016.3, "Hartree–Fock": 1017.5, "MP2": 1017.2, "CCSD(T)": 1017.4, "ZBL": 1177.5, "Kr–C": 1081.1, "Molière": 1264.8}, {"distance_Å": 0.5, "r²SCAN": 746.7, "LDA": 743.0, "PBE0": 746.9, "ωB97M-V": 747.5, "Hartree–Fock": 748.6, "MP2": 748.5, "CCSD(T)": 748.8, "ZBL": 869.5, "Kr–C": 792.8, "Molière": 961.2}, {"distance_Å": 0.6, "r²SCAN": 418.7, "LDA": 415.6, "PBE0": 418.9, "ωB97M-V": 419.6, "Hartree–Fock": 420.7, "MP2": 420.4, "CCSD(T)": 420.8, "ZBL": 499.1, "Kr–C": 448.2, "Molière": 575.4}, {"distance_Å": 0.7, "r²SCAN": 236.9, "LDA": 234.0, "PBE0": 236.9, "ωB97M-V": 237.3, "Hartree–Fock": 239.0, "MP2": 237.8, "CCSD(T)": 238.1, "ZBL": 301.8, "Kr–C": 266.8, "Molière": 356.0}, {"distance_Å": 0.8, "r²SCAN": 135.4, "LDA": 133.0, "PBE0": 135.4, "ωB97M-V": 135.7, "Hartree–Fock": 137.3, "MP2": 135.8, "CCSD(T)": 136.3, "ZBL": 189.7, "Kr–C": 165.2, "Molière": 225.2}, {"distance_Å": 0.9, "r²SCAN": 78.34, "LDA": 76.25, "PBE0": 78.41, "ωB97M-V": 78.6, "Hartree–Fock": 80.45, "MP2": 78.51, "CCSD(T)": 79.03, "ZBL": 122.8, "Kr–C": 105.3, "Molière": 144.9}, {"distance_Å": 1.0, "r²SCAN": 45.33, "LDA": 43.43, "PBE0": 45.48, "ωB97M-V": 45.64, "Hartree–Fock": 47.87, "MP2": 45.39, "CCSD(T)": 46.02, "ZBL": 81.49, "Kr–C": 68.64, "Molière": 94.35}, {"distance_Å": 1.1, "r²SCAN": 25.64, "LDA": 23.87, "PBE0": 25.87, "ωB97M-V": 26.04, "Hartree–Fock": 28.68, "MP2": 25.62, "CCSD(T)": 26.36, "ZBL": 55.18, "Kr–C": 45.52, "Molière": 62.08}, {"distance_Å": 1.2, "r²SCAN": 13.61, "LDA": 11.95, "PBE0": 13.93, "ωB97M-V": 14.13, "Hartree–Fock": 17.09, "MP2": 13.53, "CCSD(T)": 14.37, "ZBL": 38.04, "Kr–C": 30.59, "Molière": 41.19}, {"distance_Å": 1.3, "r²SCAN": 6.215, "LDA": 4.676, "PBE0": 6.611, "ωB97M-V": 6.859, "Hartree–Fock": 9.987, "MP2": 6.116, "CCSD(T)": 6.994, "ZBL": 26.65, "Kr–C": 20.77, "Molière": 27.52}, {"distance_Å": 1.4, "r²SCAN": 1.722, "LDA": 0.298, "PBE0": 2.172, "ωB97M-V": 2.467, "Hartree–Fock": 5.618, "MP2": 1.679, "CCSD(T)": 2.494, "ZBL": 18.95, "Kr–C": 14.22, "Molière": 18.5}, {"distance_Å": 1.5, "r²SCAN": -0.922, "LDA": -2.238, "PBE0": -0.443, "ωB97M-V": -0.111, "Hartree–Fock": 2.952, "MP2": -0.852, "CCSD(T)": -0.172, "ZBL": 13.66, "Kr–C": 9.805, "Molière": 12.5}, {"distance_Å": 1.6, "r²SCAN": -2.388, "LDA": -3.604, "PBE0": -1.9, "ωB97M-V": -1.545, "Hartree–Fock": 1.321, "MP2": -2.189, "CCSD(T)": -1.674, "ZBL": 9.968, "Kr–C": 6.797, "Molière": 8.482}], "closest_approach": {"about": "The turning point of a head-on collision with that energy in the centre-of-mass frame, by interpolating each method's energies.", "values": [{"energy_eV": 1, "distance_Å": {"r²SCAN": 1.422, "LDA": 1.38, "PBE0": 1.438, "ωB97M-V": 1.45, "MP2": 1.422, "CCSD(T)": 1.449, "ZBL": 2.45, "Kr–C": 2.141, "Molière": 2.168}, "formulas'_errors_in_%_of_r²SCAN's_distance": {"ZBL": 72.2, "Kr–C": 50.5, "Molière": 52.4}, "of_the_methods_but_Hartree–Fock": {"spread_in_%_of_r²SCAN's_distance": 4.9, "against_ZBL": "all stop the atoms closer together"}}, {"energy_eV": 3, "distance_Å": {"r²SCAN": 1.366, "LDA": 1.332, "PBE0": 1.377, "ωB97M-V": 1.385, "Hartree–Fock": 1.498, "MP2": 1.364, "CCSD(T)": 1.386, "ZBL": 2.018, "Kr–C": 1.828, "Molière": 1.873}, "formulas'_errors_in_%_of_r²SCAN's_distance": {"ZBL": 47.7, "Kr–C": 33.8, "Molière": 37.1}, "of_the_methods_but_Hartree–Fock": {"spread_in_%_of_r²SCAN's_distance": 3.9, "against_ZBL": "all stop the atoms closer together"}}, {"energy_eV": 10, "distance_Å": {"r²SCAN": 1.243, "LDA": 1.222, "PBE0": 1.248, "ωB97M-V": 1.251, "Hartree–Fock": 1.3, "MP2": 1.241, "CCSD(T)": 1.253, "ZBL": 1.599, "Kr–C": 1.495, "Molière": 1.557}, "formulas'_errors_in_%_of_r²SCAN's_distance": {"ZBL": 28.7, "Kr–C": 20.3, "Molière": 25.3}, "of_the_methods_but_Hartree–Fock": {"spread_in_%_of_r²SCAN's_distance": 2.5, "against_ZBL": "all stop the atoms closer together"}}, {"energy_eV": 30, "distance_Å": {"r²SCAN": 1.073, "LDA": 1.063, "PBE0": 1.074, "ωB97M-V": 1.075, "Hartree–Fock": 1.091, "MP2": 1.073, "CCSD(T)": 1.077, "ZBL": 1.266, "Kr–C": 1.205, "Molière": 1.279}, "formulas'_errors_in_%_of_r²SCAN's_distance": {"ZBL": 18.0, "Kr–C": 12.3, "Molière": 19.1}, "of_the_methods_but_Hartree–Fock": {"spread_in_%_of_r²SCAN's_distance": 1.3, "against_ZBL": "all stop the atoms closer together"}}, {"energy_eV": 100, "distance_Å": {"r²SCAN": 0.855, "LDA": 0.851, "PBE0": 0.855, "ωB97M-V": 0.856, "Hartree–Fock": 0.859, "MP2": 0.856, "CCSD(T)": 0.857, "ZBL": 0.949, "Kr–C": 0.912, "Molière": 0.986}, "formulas'_errors_in_%_of_r²SCAN's_distance": {"ZBL": 11.0, "Kr–C": 6.6, "Molière": 15.3}, "of_the_methods_but_Hartree–Fock": {"spread_in_%_of_r²SCAN's_distance": 0.6, "against_ZBL": "all stop the atoms closer together"}}, {"energy_eV": 300, "distance_Å": {"r²SCAN": 0.658, "LDA": 0.657, "PBE0": 0.658, "ωB97M-V": 0.659, "Hartree–Fock": 0.66, "MP2": 0.659, "CCSD(T)": 0.659, "ZBL": 0.701, "Kr–C": 0.677, "Molière": 0.737}, "formulas'_errors_in_%_of_r²SCAN's_distance": {"ZBL": 6.5, "Kr–C": 2.8, "Molière": 11.9}, "of_the_methods_but_Hartree–Fock": {"spread_in_%_of_r²SCAN's_distance": 0.4, "against_ZBL": "all stop the atoms closer together"}}, {"energy_eV": 1000, "distance_Å": {"r²SCAN": 0.4525, "LDA": 0.4518, "PBE0": 0.4525, "ωB97M-V": 0.4525, "Hartree–Fock": 0.4527, "MP2": 0.4527, "CCSD(T)": 0.4527, "ZBL": 0.4765, "Kr–C": 0.4623, "Molière": 0.4926}, "formulas'_errors_in_%_of_r²SCAN's_distance": {"ZBL": 5.3, "Kr–C": 2.2, "Molière": 8.9}, "of_the_methods_but_Hartree–Fock": {"spread_in_%_of_r²SCAN's_distance": 0.2, "against_ZBL": "all stop the atoms closer together"}}, {"energy_eV": 3000, "distance_Å": {"r²SCAN": 0.3008, "LDA": 0.3005, "PBE0": 0.3008, "ωB97M-V": 0.3008, "Hartree–Fock": 0.3009, "MP2": 0.3009, "CCSD(T)": 0.3009, "ZBL": 0.3159, "Kr–C": 0.3065, "Molière": 0.3123}, "formulas'_errors_in_%_of_r²SCAN's_distance": {"ZBL": 5.0, "Kr–C": 1.9, "Molière": 3.8}, "of_the_methods_but_Hartree–Fock": {"spread_in_%_of_r²SCAN's_distance": 0.1, "against_ZBL": "all stop the atoms closer together"}}]}, "momentum_transfer_cross_section": {"about": "The classical scattering integral of 1 − cos θ over the impact area, at that energy in the centre-of-mass frame, by our own quadrature. A calculated curve counts only where it's positive, so the pair's attraction is left out. The nuclear stopping is the energy that the moving atom loses to one at rest, integrated over the impact area, and so is that area times half its loss in a head-on collision. It's for the elements' mean masses, and leaves out electronic stopping.", "values": [{"energy_eV": 100, "area_Å²": {"r²SCAN": 2.69, "LDA": 2.66, "PBE0": 2.69, "ωB97M-V": 2.69, "MP2": 2.69, "CCSD(T)": 2.7, "ZBL": 3.39, "Kr–C": 3.12, "Molière": 3.6}, "formulas'_errors_in_%_of_r²SCAN's_area": {"ZBL": 26.1, "Kr–C": 16.0, "Molière": 34.1}, "nuclear_stopping": {"C on Au": {"energy_in_the_laboratory_eV": 106, "eV_Å²": {"r²SCAN": 30.9, "ZBL": 39.0}}, "Au on C": {"energy_in_the_laboratory_eV": 1740, "eV_Å²": {"r²SCAN": 507.0, "ZBL": 639.0}}}}, {"energy_eV": 300, "area_Å²": {"r²SCAN": 1.65, "LDA": 1.64, "PBE0": 1.65, "ωB97M-V": 1.65, "MP2": 1.65, "CCSD(T)": 1.65, "ZBL": 1.92, "Kr–C": 1.78, "Molière": 2.11}, "formulas'_errors_in_%_of_r²SCAN's_area": {"ZBL": 16.0, "Kr–C": 7.8, "Molière": 27.7}, "nuclear_stopping": {"C on Au": {"energy_in_the_laboratory_eV": 318, "eV_Å²": {"r²SCAN": 56.9, "ZBL": 66.0}}, "Au on C": {"energy_in_the_laboratory_eV": 5220, "eV_Å²": {"r²SCAN": 934.0, "ZBL": 1080.0}}}}, {"energy_eV": 1000, "area_Å²": {"r²SCAN": 0.84, "LDA": 0.837, "PBE0": 0.84, "ωB97M-V": 0.84, "MP2": 0.842, "CCSD(T)": 0.842, "ZBL": 0.927, "Kr–C": 0.87, "Molière": 1.02}, "formulas'_errors_in_%_of_r²SCAN's_area": {"ZBL": 10.4, "Kr–C": 3.6, "Molière": 20.9}, "nuclear_stopping": {"C on Au": {"energy_in_the_laboratory_eV": 1061, "eV_Å²": {"r²SCAN": 96.6, "ZBL": 107.0}}, "Au on C": {"energy_in_the_laboratory_eV": 17399, "eV_Å²": {"r²SCAN": 1580.0, "ZBL": 1750.0}}}}, {"energy_eV": 3000, "area_Å²": {"r²SCAN": 0.391, "LDA": 0.391, "PBE0": 0.391, "ωB97M-V": 0.391, "MP2": 0.392, "CCSD(T)": 0.392, "ZBL": 0.431, "Kr–C": 0.406, "Molière": 0.442}, "formulas'_errors_in_%_of_r²SCAN's_area": {"ZBL": 10.0, "Kr–C": 3.8, "Molière": 13.1}, "nuclear_stopping": {"C on Au": {"energy_in_the_laboratory_eV": 3183, "eV_Å²": {"r²SCAN": 135.0, "ZBL": 148.0}}, "Au on C": {"energy_in_the_laboratory_eV": 52197, "eV_Å²": {"r²SCAN": 2210.0, "ZBL": 2430.0}}}}]}, "electronic_states": {"about": "In r²SCAN. The screening is the energy as a share of the bare nuclei's repulsion. The spin is the excess of electrons with one spin over those with the other, or 2S. Where S² is well over S(S + 1), the determinant mixes several spin states, and its spin needn't be the true ground state's. Other methods' spins are given where their lowest configuration's differs. A dipole is positive if the second atom's end is. The next configuration's energy is over the lowest's, and is given only where one that was run lies within 1 eV. It has to differ in its numbers of σ, π, δ or φ electrons, or of doubly filled orbitals.", "values": [{"distance_Å": 0.2, "screening": 0.219, "electrons": "30 σ, 35 π, 16 δ, 4 φ", "spin": 1, "S²": 0.76, "highest_filled_level_eV": -5.47, "dipole_D": -0.19, "starts_tried": 5}, {"distance_Å": 0.25, "screening": 0.169, "electrons": "30 σ, 35 π, 16 δ, 4 φ", "spin": 1, "S²": 0.76, "highest_filled_level_eV": -5.41, "dipole_D": -0.51, "starts_tried": 6}, {"distance_Å": 0.3, "screening": 0.133, "electrons": "30 σ, 35 π, 16 δ, 4 φ", "spin": 1, "S²": 0.76, "highest_filled_level_eV": -5.06, "dipole_D": -0.76, "starts_tried": 5}, {"distance_Å": 0.35, "screening": 0.104, "electrons": "30 σ, 35 π, 16 δ, 4 φ", "spin": 1, "S²": 0.76, "highest_filled_level_eV": -4.74, "dipole_D": -0.44, "starts_tried": 9}, {"distance_Å": 0.4, "screening": 0.083, "electrons": "30 σ, 35 π, 16 δ, 4 φ", "spin": 1, "S²": 0.76, "highest_filled_level_eV": -4.59, "dipole_D": -0.14, "starts_tried": 9}, {"distance_Å": 0.45, "screening": 0.067, "electrons": "30 σ, 35 π, 16 δ, 4 φ", "spin": 1, "S²": 0.76, "highest_filled_level_eV": -4.5, "dipole_D": 0.01, "next_configuration_eV": 0.7, "starts_tried": 10}, {"distance_Å": 0.5, "screening": 0.0547, "electrons": "31 σ, 34 π, 16 δ, 4 φ", "spin": 3, "S²": 3.76, "highest_filled_level_eV": -4.11, "dipole_D": -2.0, "spin_in_other_methods": {"LDA": 1, "ωB97M-V": 1}, "next_configuration_eV": 0.27, "starts_tried": 11}, {"distance_Å": 0.6, "screening": 0.0368, "electrons": "31 σ, 34 π, 16 δ, 4 φ", "spin": 3, "S²": 3.76, "highest_filled_level_eV": -4.68, "dipole_D": -1.48, "next_configuration_eV": 0.62, "starts_tried": 12}, {"distance_Å": 0.7, "screening": 0.0243, "electrons": "32 σ, 33 π, 16 δ, 4 φ", "spin": 1, "S²": 0.76, "highest_filled_level_eV": -4.0, "dipole_D": -3.31, "starts_tried": 11}, {"distance_Å": 0.8, "screening": 0.0159, "electrons": "32 σ, 33 π, 16 δ, 4 φ", "spin": 1, "S²": 0.76, "highest_filled_level_eV": -3.86, "dipole_D": -2.48, "starts_tried": 10}, {"distance_Å": 0.9, "screening": 0.0103, "electrons": "32 σ, 33 π, 16 δ, 4 φ", "spin": 1, "S²": 0.75, "highest_filled_level_eV": -3.86, "dipole_D": -1.82, "starts_tried": 10}, {"distance_Å": 1.0, "screening": 0.00664, "electrons": "32 σ, 33 π, 16 δ, 4 φ", "spin": 1, "S²": 0.75, "highest_filled_level_eV": -3.95, "dipole_D": -1.16, "starts_tried": 9}, {"distance_Å": 1.1, "screening": 0.00413, "electrons": "32 σ, 33 π, 16 δ, 4 φ", "spin": 1, "S²": 0.75, "highest_filled_level_eV": -4.1, "dipole_D": -0.49, "starts_tried": 9}, {"distance_Å": 1.2, "screening": 0.00239, "electrons": "32 σ, 33 π, 16 δ, 4 φ", "spin": 1, "S²": 0.75, "highest_filled_level_eV": -4.29, "dipole_D": 0.14, "starts_tried": 10}, {"distance_Å": 1.3, "screening": 0.00118, "electrons": "32 σ, 33 π, 16 δ, 4 φ", "spin": 1, "S²": 0.76, "highest_filled_level_eV": -4.5, "dipole_D": 0.69, "starts_tried": 10}, {"distance_Å": 1.4, "screening": 0.000353, "electrons": "32 σ, 33 π, 16 δ, 4 φ", "spin": 1, "S²": 0.76, "highest_filled_level_eV": -4.71, "dipole_D": 1.12, "starts_tried": 10}, {"distance_Å": 1.5, "screening": -0.000203, "electrons": "32 σ, 33 π, 16 δ, 4 φ", "spin": 1, "S²": 0.76, "highest_filled_level_eV": -4.92, "dipole_D": 1.43, "starts_tried": 10}, {"distance_Å": 1.6, "screening": -0.00056, "electrons": "32 σ, 33 π, 16 δ, 4 φ", "spin": 1, "S²": 0.76, "highest_filled_level_eV": -5.12, "dipole_D": 1.62, "spin_in_other_methods": {"Hartree–Fock": 3}, "starts_tried": 10}]}, "convergence_with_the_basis": [{"distance_Å": 0.3, "r²SCAN_eV": {"double_zeta": 3033.6, "triple_zeta": 3019.1, "quadruple_zeta": 3017.4}, "triple_over_quadruple_in_%": 0.1}, {"distance_Å": 0.7, "r²SCAN_eV": {"double_zeta": 241.3, "triple_zeta": 236.9, "quadruple_zeta": 236.1}, "triple_over_quadruple_in_%": 0.3}, {"distance_Å": 1.1, "r²SCAN_eV": {"double_zeta": 27.02, "triple_zeta": 25.64, "quadruple_zeta": 25.46}, "triple_over_quadruple_in_%": 0.7}, {"distance_Å": 1.4, "r²SCAN_eV": {"double_zeta": 2.149, "triple_zeta": 1.722, "quadruple_zeta": 1.681}, "triple_over_quadruple_in_%": 2.5}], "against_VASP": {"about": "How close VASP's PAW files can come. These are other runs than those above: r²SCAN without spin and with Fermi smearing of 0.3 eV, for the pair and its atoms, so that both codes treat spin and occupations alike. The values are free energies. VASP had its PBE-made files, a cubic box of 11 Å and the stated cutoff. Its error is against PySCF with all electrons, and includes those of its frozen cores, its overlapping spheres, its cutoff and its box, and that of PySCF's basis. The box's reached 3.5% in tests with Cs, at 3 eV. VASP's error is given as a percentage only where the all-electron repulsion is over 3 eV. A null is a run that didn't converge or finish, as VASP's may not where its spheres overlap far.", "values": [{"distance_Å": 0.8, "all_electrons_eV": 134.2, "VASP_eV": {"C and Au at 400 eV": 113.8, "C_h_GW and Au_sv_GW at 900 eV": 122.3}, "error_in_%": {"C and Au at 400 eV": -15.2, "C_h_GW and Au_sv_GW at 900 eV": -8.9}}, {"distance_Å": 0.9, "all_electrons_eV": 77.08, "VASP_eV": {"C and Au at 400 eV": 72.19, "C_h_GW and Au_sv_GW at 900 eV": 74.39}, "error_in_%": {"C and Au at 400 eV": -6.3, "C_h_GW and Au_sv_GW at 900 eV": -3.5}}, {"distance_Å": 1.0, "all_electrons_eV": 44.05, "VASP_eV": {"C and Au at 400 eV": 44.47, "C_h_GW and Au_sv_GW at 900 eV": 44.17}, "error_in_%": {"C and Au at 400 eV": 1.0, "C_h_GW and Au_sv_GW at 900 eV": 0.3}}, {"distance_Å": 1.1, "all_electrons_eV": 24.35, "VASP_eV": {"C and Au at 400 eV": 25.93, "C_h_GW and Au_sv_GW at 900 eV": 24.88}, "error_in_%": {"C and Au at 400 eV": 6.5, "C_h_GW and Au_sv_GW at 900 eV": 2.2}}, {"distance_Å": 1.2, "all_electrons_eV": 12.32, "VASP_eV": {"C and Au at 400 eV": 13.68, "C_h_GW and Au_sv_GW at 900 eV": 12.71}, "error_in_%": {"C and Au at 400 eV": 11.1, "C_h_GW and Au_sv_GW at 900 eV": 3.1}}, {"distance_Å": 1.3, "all_electrons_eV": 4.95, "VASP_eV": {"C and Au at 400 eV": 5.811, "C_h_GW and Au_sv_GW at 900 eV": 5.164}, "error_in_%": {"C and Au at 400 eV": 17.4, "C_h_GW and Au_sv_GW at 900 eV": 4.3}}, {"distance_Å": 1.4, "all_electrons_eV": 0.496, "VASP_eV": {"C and Au at 400 eV": 0.966, "C_h_GW and Au_sv_GW at 900 eV": 0.623}}, {"distance_Å": 1.5, "all_electrons_eV": -2.098, "VASP_eV": {"C and Au at 400 eV": -1.851, "C_h_GW and Au_sv_GW at 900 eV": -2.007}}, {"distance_Å": 1.6, "all_electrons_eV": -3.506, "VASP_eV": {"C and Au at 400 eV": -3.369, "C_h_GW and Au_sv_GW at 900 eV": -3.43}}, {"distance_Å": 1.8, "all_electrons_eV": -4.366, "VASP_eV": {"C and Au at 400 eV": -4.31, "C_h_GW and Au_sv_GW at 900 eV": -4.304}}, {"distance_Å": 2.0, "all_electrons_eV": -4.049, "VASP_eV": {"C and Au at 400 eV": -4.021, "C_h_GW and Au_sv_GW at 900 eV": -3.999}}]}, "run_times": ["a free atom's levels in PySCF, in r²SCAN and then Hartree–Fock, to choose its frozen core, 2 runs (1 atoms): 2 to 28 s each on 16 vCPUs (AMD EPYC).", "all-electron runs of a free atom in PySCF: a search of its configurations in r²SCAN, and then LDA, PBE0, ωB97M-V, Hartree–Fock, MP2 and CCSD(T), 2 runs (1 atoms): 6 to 216 s each on 16 vCPUs (AMD EPYC).", "all-electron runs of the pair at each distance in PySCF: a search of its configurations in r²SCAN, and then LDA, PBE0, ωB97M-V, Hartree–Fock, MP2 and CCSD(T) (2 atoms): 972 s on 32 vCPUs (AMD EPYC).", "a search of the pair's configurations, in all-electron Hartree–Fock in PySCF (2 atoms): 510 s on 16 vCPUs (AMD EPYC).", "all-electron runs of a free atom in PySCF, from each high-spin filling of its s and d orbitals: r²SCAN, LDA, PBE0, ωB97M-V, Hartree–Fock, MP2 and CCSD(T) (1 atoms): 109 s on 16 vCPUs (AMD EPYC).", "all-electron r²SCAN single points without spin in PySCF, of the pair and its atoms (2 atoms): 62 s on 16 vCPUs (AMD EPYC)."]}